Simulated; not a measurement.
{"formula": "IrSn2", "space_group": "Fm-3m", "property": "relaxed structure and ground state", "method": {"name": "PBE", "program": "VASP 6.6.1", "in_general": "The crystal is relaxed with density functional theory in VASP, a plane-wave PAW code, using PBE, a GGA functional, with spin. DFT starts from a learned potential's guess (PET-MAD or PET-OMat) where that lies near the starting structure, and from the starting structure too where the guess goes far. A few collinear magnetic orders are tried wherever a moment survives, and the relaxation keeps the starting symmetry unless such an order lowers it. All this is at 0 K, for perfectly ordered crystals, without zero-point energy, spin–orbit coupling, a Hubbard U or long-range dispersion forces. VASP gives the energies, forces and stresses, and our own optimiser moves the atoms and the cell, with the stress corrected for the finite cutoff."}, "values": {"volume_Å3_per_atom": 22.2, "density_g_per_cm3": 10.71, "formation_energy_eV_per_atom": -0.272, "band_gap_eV": 0.0, "magnetic_order": "none"}, "structure": {"cell": {"a": 6.435}, "sites": [["Ir", "4a", 0, 0, 0], ["Sn", "8c", 0.25, 0.25, 0.25]], "relaxed_in": "PBE", "starting_structure": "a measured one from the Crystallography Open Database", "before_relaxation": {"space_group": "Fm-3m", "cell": {"a": 6.338}, "sites": [["Ir", "4a", 0, 0, 0], ["Sn", "8c", 0.25, 0.25, 0.25]]}}, "measured": ["Measured at an unlisted temperature: a = 6.338 Å (Wyckoff, Crystal Structures, volume 1, 1963; COD 9009019). The relaxed volume is 4.7% larger."], "notes_on_the_results": {"notes": ["Relaxed IrSn₂: space group Fm-3m, 3 atoms in the primitive cell, 22.20 Å³ per atom, 10.71 g/cm³", "Neighbours: Ir has 8 Sn at 2.79 Å [cube]. Sn has 4 Ir at 2.79 Å and 6 Sn at 3.22 Å.", "Formation energy: −0.272 eV per atom, from fcc Ir (space group Fm-3m) and grey Sn (space group Fd-3m).", "Magnetism: no moments. No lower state came from starting with parallel spins.", "Band gap (PBE): none, so it is a metal. The density of states at the Fermi level, averaged over about 0.1 eV, is 0.49 per eV per atom."]}, "run_times": {"this_calculation": ["VASP, PBE single point, 3 runs (3 atoms, light settings): from 13 s (4×4×4 k-mesh, spin-polarised) to 18 s (7×7×7 k-mesh, spin-polarised) on 16 vCPUs, summing to 47 s.", "The learned potential PET-OMat, finite-difference Hessian to precondition DFT's relaxation, 2 runs (3 atoms): 7 s each on 4 vCPUs (Intel Xeon).", "VASP, PBE relaxation, 2 runs (3 atoms, 2 steps): 17 s (7×7×7 k-mesh) and 35 s (12×12×12 k-mesh) on 16 vCPUs.", "VASP, PBE single point with band energies (3 atoms, 9×9×9 k-mesh, bands at 72 k-points): 28 s on 16 vCPUs (Intel Xeon).", "Together these used 35 vCPU-minutes."]}}